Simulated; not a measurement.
{"step": "AlCl* → Al* + Cl*", "face": "η₂-CuAl(001)", "about": "Part of a network of reactions for the thermal atomic layer deposition of CuAl on itself. The slab was cut from the crystal at rev-vdW-DF2's lattice (a = 12.064, b = 4.085, c = 6.914 Å), and is 11.3 Å thick, with its lowest 70% of atoms held and Al and Cu outermost. That cell is monoclinic, with β = 124.9°. In rev-vdW-DF2 it had the lowest surface energy of 43 endings of 6 low-index faces that aren't polar, each in its smallest cell, at chemical potentials midway between those of the film's equilibria with its two neighbouring solids. In rev-vdW-DF2's tests of this slab with Cl, CO and an adatom, a finer k-mesh than the energies' moved an energy of adsorption by up to 0.02 eV (1.6%), a wider cell (where the site was the same) by 0.01 eV (1.1%), and more held layers by 0.05 eV (3.6%), where the percentages are of those energies' mean size. The film is taken to be this form of the crystal, though it may grow in another, or be amorphous.", "method": "Plane-wave PAW DFT in our DFT code. rev-vdW-DF2 made the structures and vibrations, from starts that learned potentials proposed, and r²SCAN+rVV10, optB88-vdW and RPBE are single points on those structures. optB88-vdW is close kin to rev-vdW-DF2, so their agreement shows little, and RPBE has no dispersion, so it binds large fragments too weakly. A star marks what is adsorbed. Each fragment is alone in its cell on a clean face, where a film that grows is crowded and rough. Energies are electronic, with no zero-point energy unless they say so. The slab is Al60Cu55, with its lowest 80 atoms held, in a cell of 1.23 nm² by 27.5 Å, with a dipole correction. Its k-mesh is 2×2 shifted for structures and 3×3 shifted for energies, which are extrapolated from a Gaussian smearing of 0.2 eV. Each energy had a search for lower electronic states. rev-vdW-DF2's also tested for a magnet, and the other methods have spin only where it found one. Wavenumbers are with the slab held still, so by the reduced mass the stretch of a bond to one of its atoms is too low, by up to about half where that atom is much the lighter. Reactants and products are each at their lowest found, and apart, from runs that aren't among those timed here. Free molecules and solids were relaxed in rev-vdW-DF2 too, in cells and meshes of their own, and each method has one cutoff for them and the slab. Atoms count as bonded within 1.22 times the sum of their covalent radii plus 0.1 Å, and hollows of different stacking aren't told apart.", "search": "The learned potential PET-MAD began 18 scans and 40 guesses with the bonds half made, and refined the lowest, which it also tried at 24 other places. Another learned potential climbed from 32 copies of the lowest tops. DFT tried 3 of the lowest paths, and a lower one may exist. Moves between sites and conformers are taken to be faster than the step. One calculator jumped between all these structures, which is the likely cause of any warning on its trajectory's energy.", "known_errors": ["Against 15 barriers of small molecules on Ru, Rh, Ir and NiAl, derived from measurements (three are those of functionals that match molecular beams, one of them RPBE), the mean absolute error was 0.41 eV (46% of the mean size) in rev-vdW-DF2, 0.50 (55%) in r²SCAN+rVV10, 0.35 (39%) in optB88-vdW and 0.16 (18%) in RPBE. On average rev-vdW-DF2 put the 7 from the gas 0.56 eV (77%) too low, the 5 splittings on the surface 0.29 eV (31%) too low and the 3 recombinations 0.28 eV (22%) too high. In rev-vdW-DF2, 29 differences between them of over 0.2 eV (0.87 on average) were 58% off, and 86% had the right sign. So rev-vdW-DF2 missed our pass mark (0.2 eV and 25%, with differences under 50% off and 85% right in sign). RPBE met it. Trends between faces are barely tested. No measured case had a halogen, a precursor or a large ligand, or was on Mo or a silicide.", "In all 26 whole reactions that were checked against tabulated enthalpies (of metal halides, carbonyls and RuO₄), all four methods put the way from the gaseous precursor to the film too far uphill, by a mean 1.6 to 1.9 eV a molecule (47% to 57% of the mean size). Their spread doesn't show this error, and how it's shared among the steps is unknown.", "A random 162 steps were searched again on PET-MAD alone, about three times as hard and from another seed. In rev-vdW-DF2 its top was over 0.1 eV lower (about 14% of a typical barrier) in 24, and that much higher in 11. Only 10 of the lower ones were converged saddles that lead to the products, and those were at most 0.5 eV lower.", "As a test of the program alone, VASP made r²SCAN+rVV10 single points on the same structures for 1099 steps of smaller fragments without spin. Its barriers differed from our DFT code's by a mean 0.004 eV (0.6% of their mean size), and by at most 0.03."], "outcome": "The top is a saddle that was converged on DFT's forces, with a negative curvature along its mode. DFT relaxations from its two sides gave the structures before and after it. Those could stop at 0.05 eV/Å, so either may be a shelf and no true minimum.", "top_above_the_reactants_eV": {"rev-vdW-DF2": 0.31, "r²SCAN+rVV10": 0.44, "optB88-vdW": 0.29, "RPBE": 0.31, "range": "0.15 eV, 44% of their mean size (0.15 eV without RPBE)"}, "top_above_the_free_molecule_eV": {"rev-vdW-DF2": -1.59, "r²SCAN+rVV10": -1.71, "optB88-vdW": -1.62, "RPBE": -1.11, "range": "0.60 eV, 40% of their mean size (0.12 eV without RPBE)", "signs": "agree"}, "reaction_energy_eV": {"rev-vdW-DF2": -0.11, "r²SCAN+rVV10": -0.07, "optB88-vdW": -0.15, "RPBE": -0.2, "range": "0.13 eV, 98% of their mean size (0.08 eV without RPBE)", "signs": "agree"}, "rates": {"about": "By transition-state theory, at kT/h over the highest in free energy of the top and the two sides, with no tunnelling, diffusion or count of equivalent paths. Where two fragments meet, a constant is per site, and is to be multiplied by both coverages. The adsorbate's atoms vibrate harmonically on a rigid slab, with imaginary modes and those under 50 cm⁻¹ raised to that, which understates the entropy of what is loosely bound.", "°C": [200, 300, 400], "forward": {"rev-vdW-DF2_zero_point_change_to_the_top_eV": -0.01, "rev-vdW-DF2_prefactor_over_the_top_at_300_°C_per_s": "3.0e+12", "log10_rate_constant_per_s": {"rev-vdW-DF2": [9.3, 9.9, 10.3], "r²SCAN+rVV10": [7.8, 8.7, 9.2], "optB88-vdW": [9.5, 10.0, 10.4], "RPBE": [9.2, 9.8, 10.2], "range": [1.7, 1.3, 1.2], "range_without_RPBE": [1.7, 1.3, 1.2]}}, "backward": {"rev-vdW-DF2_zero_point_change_to_the_top_eV": -0.01, "rev-vdW-DF2_prefactor_over_the_top_at_300_°C_per_s": "1.8e+12", "log10_rate_constant_per_s": {"rev-vdW-DF2": [7.9, 8.7, 9.2], "r²SCAN+rVV10": [6.9, 7.8, 8.5], "optB88-vdW": [7.6, 8.4, 9.0], "RPBE": [6.9, 7.8, 8.5], "range": [1.0, 0.9, 0.7], "range_without_RPBE": [1.0, 0.9, 0.7]}}, "from_the_gas": {"about": "Of an ideal gas that is trapped at every collision, and then either leaves or takes this step, on 15 sites a nm².", "collisions_per_site_and_s_at_10_Pa": [10000.0, 9300.0, 8600.0], "log10_chance_per_collision": {"rev-vdW-DF2": [0.0, 0.0, 0.0], "r²SCAN+rVV10": [0.0, 0.0, 0.0], "optB88-vdW": [0.0, 0.0, 0.0], "RPBE": [0.0, 0.0, 0.0], "range": [0.0, 0.0, 0.0], "range_without_RPBE": [0.0, 0.0, 0.0]}}}, "in_rev-vdW-DF2": {"apart": {"AlCl*": "Al to 3 Al and 2 Cu; Cl to 1 Al", "Al*": "Al to 3 Al and 2 Cu", "Cl*": "Cl to 1 Al"}, "along_the_path": {"before": {"eV_against_the_top_on_the_structures_mesh": -0.28, "parting_Al1–Cl2_Å": 2.36, "bonded": "Al to 3 Al and 2 Cu; Cl to 1 Al"}, "top": {"eV_against_the_top_on_the_structures_mesh": 0.0, "parting_Al1–Cl2_Å": 3.21, "bonded": "Al to 3 Al and 2 Cu; Cl to 1 Al"}, "after": {"eV_against_the_top_on_the_structures_mesh": -0.29, "parting_Al1–Cl2_Å": 4.5, "bonded": "Al to 3 Al and 2 Cu; Cl to 1 Al"}}, "at_the_top": {"bonds_to_the_slab_Å": {"Al1–Al(s)": [2.6, 2.63, 2.85], "Al1–Cu(s)": [2.6, 2.82], "Cl2–Al(s)": [2.29]}, "bader_charge_e": -0.53, "bader_charges_e": {"Al1": 0.3, "Cl2": -0.83}, "work_function_eV": {"clean": 4.09, "with_it": 4.49}, "d_band_centre_of_the_bonded_atoms_when_clean_eV": -3.68, "largest_move_of_a_slab_atom_Å": 0.46, "wavenumbers_cm-1": "64i 82 147 175 222 235", "structure_Å": "Al1 0.00 0.00 1.52; Cl2 2.57 -1.82 2.12; Cu(s) 0.30 -0.08 -1.28; Al(s) -1.17 1.76 -0.05; Al(s) 2.45 -0.59 0.19; Cu(s) 1.34 1.74 0.13; Al(s) -0.90 -2.08 0.24"}}, "notes": ["No barrier was sought between the gas and its adsorbed state."], "run_times": ["a search for a fragment's poses with the learned potential PET-MAD (117 atoms): 329 s on 16 vCPUs (Intel Xeon).", "a search for a step's saddles with the learned potential PET-MAD (117 atoms): 871 s on 16 vCPUs (Intel Xeon).", "rev-vdW-DF2 search for a saddle and its ends in our DFT code, with the learned potential PET-MAD choosing the steps, 2 runs (117 atoms): 459 to 598 s each on 16 vCPUs (Intel Xeon).", "rev-vdW-DF2 relaxation of a slab in our DFT code (115 atoms): 109 s on 16 vCPUs (Intel Xeon).", "rev-vdW-DF2 single point on a slab in our DFT code, with a search for lower electronic states, 3 runs (115 to 117 atoms): 61 to 696 s each on 16 vCPUs (AMD EPYC, Intel Xeon).", "r²SCAN+rVV10 single point on a slab in our DFT code, with a search for lower electronic states, 2 runs (115 to 117 atoms): 171 to 572 s each on 16 vCPUs (AMD EPYC, Intel Xeon).", "optB88-vdW single point on a slab in our DFT code, with a search for lower electronic states, 2 runs (115 to 117 atoms): 216 to 266 s each on 16 vCPUs (Intel Xeon).", "RPBE single point on a slab in our DFT code, with a search for lower electronic states, 2 runs (115 to 117 atoms): 43 to 67 s each on 16 vCPUs (AMD EPYC, Intel Xeon).", "searches for saddles and their ends with a learned potential, and not DFT (117 atoms): 18 s on one shared H100.", "rev-vdW-DF2 force constants of an adsorbate by finite differences in our DFT code (117 atoms): 216 s on 16 vCPUs (AMD EPYC)."]}